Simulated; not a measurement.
{"material": "P-6m2 LiPd(10-10) on Pnma CoB(210)", "family": "joints between two conductors", "design": {"substrate": "CoB", "film": "LiPd", "fit": 1}, "method": "One abrupt interface between two stoichiometric slabs in vacuum, at 0 K, with the film strained to the substrate. Indices are on the axes of each space group's standard setting. Each crystal was relaxed beforehand in r²SCAN+rVV10 in VASP. The learned potential PET-MAD ranked its faces and endings, and with D3 chose the arrangement, and but for magnetic metals and some other magnets set the film's thinning and inner displacements and each slab's far face, which DFT holds as they are. r²SCAN+rVV10 in our DFT code (PAW, 480 eV, dipole correction) relaxed up to 6 Å on each side of the interface, and the same atoms of each slab alone, for up to three pairs of endings. The values are those of the pair with the highest work of separation less the cost of its two cuts, which is the potential's less what the bare slabs gain in DFT.", "check_against_measurements": {"summary": "The works were compared with published values for 30 pairs. The 6 pairs of solid elements, whose values rest on estimated surface energies, were 0.27 J/m² off (root mean square), but the 24 of a metal on a carbide, nitride or boride, mostly measured as liquid drops and then raised by 28% (the median by which the solid metals' calculated surface energies exceed their liquids' measured surface tensions), were 1.3 J/m² too high on average, and their differences hardly beat predicting none (1.15 against 1.26 J/m²). The work functions of 41 faces, nearly all of elements, were 0.31 eV off, and 0.11 eV too low on average. Works between other compounds, and the distance, are unchecked. About a fifth of the library was added after this comparison: most of its magnets, ordered alloys and semimetals, every crystal of over 24 atoms, and those with Pr, Nd or a noble gas.", "properties": {"work of separation": {"bar": "missed, with an error in a change of 1.18 J/m², against a bar of 0.45 and 1.44 for predicting no change", "least_change_taken_as_resolved": "1.45 J/m²"}, "contact potential": {"bar": "missed, with an error in a change of 0.41 eV, against a bar of 0.30 and 0.82 for predicting no change", "least_change_taken_as_resolved": "0.45 eV"}}}, "warnings": ["Nothing tests how far the two crystals would react in time, or whether this interface could be grown. Other faces, endings or oxygen contents can give very different values."], "substrate": {"formula": "CoB", "space_group": "Pnma", "lattice_lengths_A": [5.106, 3.041, 3.88], "face": "(210)", "cells_in_the_ending": 1, "outer_planes_before_relaxing": "Co₂B₂, Co₂B₂ at 0.6 Å, Co₂B₂ at 2.0 Å, Co₂B₂ at 2.6 Å", "on_the_relaxed_bare_face": "each element's outermost atom lies at a depth of 0.0 Å for B and 0.2 Å for Co", "bare_work_function_eV": 5.39}, "film": {"formula": "LiPd", "space_group": "P-6m2", "lattice_lengths_A": [2.76, 2.76, 4.127], "face": "(10-10)", "cells_in_the_ending": 1, "outer_planes_before_relaxing": "Pd, Li at 0.8 Å, Pd at 2.4 Å", "on_the_relaxed_bare_face": "each element's outermost atom lies at a depth of 0.0 Å for Pd and 0.3 Å for Li", "note": "The lattice lengths are the unstrained crystal's, and the bare levels the strained film's.", "bare_work_function_eV": 4.49}, "fit": "8 cells of LiPd(10-10) on 3 of CoB(210), with [1-21-6] along [1-21], in 92.4 Å² and 224 atoms; the film is strained by +1.9% and −0.5% in the plane and −0.3% along its normal", "values": {"work_of_separation_J_per_m2": 3.33, "shortest_distance_across_A": 2.02, "contact_potential_eV": -0.89}, "standard_errors": {}, "definitions": {"work_of_separation_J_per_m2": "The energy to part the interface into two relaxed slabs, with the film still strained.", "shortest_distance_across_A": "The shortest distance between an atom of the substrate and one of the film.", "contact_potential_eV": "The film's work function less the substrate's, on the bare faces that join."}, "search": ["the learned potential PET-MAD, with D3's dispersion, relaxed 32 placings, and has a work of separation of 3.52 J/m² for this one", "CoB ends, before relaxing and in one cell of its face, in Co₂B₂, Co₂B₂ at 0.6 Å, Co₂B₂ at 2.0 Å, Co₂B₂ at 2.6 Å", "LiPd ends, before relaxing and in one cell of its face, in Pd, Li at 0.8 Å, Pd at 2.4 Å"], "other_endings": [], "bonding": "shortest distance across 2.02 Å (Pd–B, the film's atom first); contacts within 1.17 times their covalent radii and 0.7 Å of both atoms' shortest: Pd–B 10.8 per nm² at 2.02–2.50 Å, Li–B 3.2 per nm² at 2.35–2.48 Å, Pd–Co 11.9 per nm² at 2.45–2.89 Å, Li–Co 10.8 per nm² at 2.51–2.85 Å", "structure": {"cell_A": [[3.88, 7.941, 0.0], [-7.76, 7.941, 0.0], [0.0, 0.0, 35.84]], "symbols": "B B Co Co Co Co B B B B Co Co Co Co B B B B Co Co Co Co B B B B Co Co Co Co B B B B Co Co Co Co B B B B Co Co Co Co B B B B Co Co Co Co B B B B Co Co Co Co B B B B Co Co Co Co B B B B Co Co Co Co B B B B Co Co Co Co B B B B Co Co Co Co B B B B Co Co Co Co B B B B Co Co Co Co B B B B Co Co Co Co B B B B Co Co Co Co B B B B Co Co Co Co B B B B Co Co Co Co B B Li Pd Li Pd Li Pd Li Pd Li Pd Li Pd Li Pd Li Pd Li Pd Li Pd Li Pd Li Pd Li Pd Li Pd Li Pd Li Pd Li Pd Li Pd Li Pd Li Pd Li Pd Li Pd Li Pd Li Pd Li Pd Li Pd Li Pd Li Pd Li Pd Li Pd Li Pd Li Pd Li Pd Li Pd Li Pd Li Pd Li Pd Li Pd Li Pd Li Pd", "substrate_atoms": 144, "positions_from_the_learned_potential_A": [[-2.47, 10.38, 6.72], [-3.36, 14.35, 6.72], [-3.36, 12.29, 6.93], [-2.46, 8.32, 6.94], [-0.5, 9.93, 7.25], [-5.32, 5.97, 7.25], [-1.44, 11.79, 7.2], [-4.38, 7.82, 7.2], [-2.41, 12.67, 8.61], [-3.41, 8.71, 8.61], [-3.39, 14.57, 8.77], [-2.43, 10.6, 8.77], [-0.5, 12.2, 9.2], [-1.44, 8.22, 9.2], [-5.33, 6.13, 9.3], [-0.49, 10.1, 9.3], [-6.3, 7.05, 10.57], [-3.4, 11.02, 10.57], [-3.39, 8.91, 10.7], [-2.43, 12.88, 10.7], [-4.37, 6.57, 11.12], [-1.45, 10.54, 11.12], [-1.45, 8.42, 11.28], [-0.49, 12.39, 11.28], [-2.43, 9.37, 12.51], [-3.39, 13.34, 12.51], [-3.39, 11.22, 12.67], [-6.31, 7.25, 12.67], [-0.49, 8.88, 13.08], [-1.45, 12.84, 13.08], [-1.46, 10.74, 13.23], [-4.37, 6.77, 13.23], [-2.42, 11.67, 14.5], [-7.27, 7.69, 14.49], [-3.37, 13.54, 14.58], [-2.43, 9.57, 14.6], [-0.48, 11.19, 15.02], [-5.34, 7.22, 15.08], [-1.45, 13.06, 15.21], [-0.48, 9.1, 15.17], [-2.44, 13.95, 16.53], [-3.38, 10.0, 16.56], [-7.27, 7.84, 16.58], [-2.46, 11.84, 16.58], [-4.39, 5.55, 16.95], [-1.4, 9.54, 16.9], [-5.3, 7.41, 17.24], [-0.45, 11.39, 17.08], [-6.35, 10.38, 6.72], [0.52, 6.4, 6.72], [0.52, 4.35, 6.93], [-6.34, 8.32, 6.94], [-4.38, 9.93, 7.25], [2.44, 5.97, 7.25], [-5.32, 11.79, 7.2], [3.38, 7.82, 7.2], [1.47, 4.73, 8.61], [-7.29, 8.71, 8.61], [0.49, 6.63, 8.77], [-6.31, 10.6, 8.77], [-4.38, 12.2, 9.2], [-5.32, 8.22, 9.2], [2.43, 6.13, 9.3], [-4.37, 10.1, 9.3], [1.46, 7.05, 10.57], [0.48, 3.08, 10.57], [-7.27, 8.91, 10.7], [1.45, 4.94, 10.7], [-4.37, 14.51, 11.12], [-5.33, 10.54, 11.12], [-5.33, 8.42, 11.28], [-4.37, 12.39, 11.28], [-6.31, 9.37, 12.51], [0.49, 5.4, 12.51], [0.49, 3.28, 12.67], [1.45, 7.25, 12.67], [-4.36, 8.88, 13.08], [-5.33, 12.85, 13.08], [-5.33, 10.74, 13.23], [-4.36, 14.71, 13.22], [1.45, 3.71, 14.48], [0.48, 7.7, 14.46], [0.48, 5.58, 14.57], [-6.31, 9.57, 14.58], [-4.37, 11.19, 15.04], [2.43, 7.21, 14.99], [2.39, 5.1, 15.15], [-4.34, 9.1, 15.16], [1.41, 6.01, 16.47], [0.51, 2.03, 16.54], [0.51, 7.9, 16.5], [1.4, 3.91, 16.55], [-4.44, 13.44, 16.81], [-5.31, 9.44, 16.83], [2.42, 7.37, 17.04], [-4.46, 11.39, 17.15], [1.41, 10.38, 6.72], [-3.36, 6.4, 6.72], [-3.36, 4.35, 6.93], [1.42, 8.32, 6.94], [-0.5, 1.99, 7.25], [-1.44, 5.97, 7.25], [-1.44, 3.85, 7.2], [-0.5, 7.82, 7.2], [-2.41, 4.73, 8.61], [0.47, 8.71, 8.61], [-3.39, 6.63, 8.77], [-2.43, 2.66, 8.77], [-0.5, 4.25, 9.2], [2.44, 8.22, 9.2], [-1.45, 6.13, 9.3], [-0.49, 2.16, 9.3], [-2.42, 7.05, 10.57], [0.48, 11.02, 10.57], [0.49, 8.91, 10.7], [-2.43, 4.94, 10.7], [-0.49, 6.57, 11.12], [-1.45, 2.6, 11.12], [2.43, 8.42, 11.28], [-0.49, 4.45, 11.28], [1.45, 9.37, 12.51], [-3.39, 5.4, 12.51], [0.49, 11.22, 12.67], [-2.43, 7.25, 12.67], [-0.48, 0.93, 13.08], [-1.46, 4.91, 13.07], [-1.45, 2.8, 13.22], [-0.49, 6.77, 13.21], [-2.42, 3.73, 14.47], [-3.4, 7.7, 14.47], [-3.4, 5.6, 14.61], [1.45, 9.57, 14.58], [-0.48, 3.22, 15.03], [-1.45, 7.2, 15.01], [-1.47, 5.12, 15.15], [-0.46, 1.13, 15.18], [-2.46, 6.03, 16.51], [0.53, 9.98, 16.5], [-3.35, 7.89, 16.52], [-2.41, 3.91, 16.52], [-0.54, 5.61, 16.81], [-1.39, 1.58, 16.87], [-1.39, 7.5, 17.09], [-0.52, 3.43, 17.15], [-6.47, 8.1, 29.12], [-4.04, 8.6, 28.18], [-5.5, 7.11, 26.66], [-5.01, 9.59, 25.83], [-6.47, 8.1, 24.27], [-4.03, 8.59, 23.5], [-5.5, 7.16, 21.8], [-4.97, 9.6, 21.2], [-4.43, 6.17, 19.56], [-4.05, 8.56, 18.89], [-0.65, 2.14, 29.12], [-5.98, 10.58, 28.18], [0.32, 1.15, 26.66], [0.81, 3.63, 25.83], [-0.65, 2.14, 24.27], [-5.97, 10.57, 23.52], [0.3, 1.15, 21.78], [0.83, 3.61, 21.23], [-6.41, 8.37, 19.21], [-5.74, 10.8, 18.93], [2.26, 5.12, 29.12], [-3.07, 13.56, 28.18], [-4.53, 12.07, 26.66], [-4.04, 14.55, 25.83], [2.26, 5.12, 24.27], [-3.09, 13.57, 23.5], [-4.52, 12.08, 21.74], [-4.01, 14.57, 21.14], [-3.39, 11.15, 19.19], [-2.74, 13.9, 18.73], [-2.59, 4.13, 29.12], [-0.16, 4.62, 28.18], [-1.62, 3.14, 26.66], [-1.13, 5.62, 25.83], [-2.59, 4.13, 24.27], [-0.17, 4.63, 23.49], [-1.61, 3.14, 21.76], [-1.14, 5.61, 21.14], [-0.6, 2.21, 19.27], [-0.07, 4.54, 18.96], [0.32, 7.11, 29.12], [2.75, 7.6, 28.18], [1.29, 6.11, 26.66], [1.78, 8.59, 25.83], [0.32, 7.1, 24.27], [2.74, 7.6, 23.47], [1.3, 6.11, 21.7], [1.74, 8.63, 21.15], [2.45, 5.27, 19.14], [2.87, 7.79, 18.95], [-4.53, 6.12, 29.12], [-2.1, 6.61, 28.18], [-3.56, 5.12, 26.66], [-3.07, 7.6, 25.83], [-4.53, 6.11, 24.27], [-2.09, 6.6, 23.49], [-3.53, 5.09, 21.83], [-3.04, 7.6, 21.18], [-2.55, 4.05, 19.14], [-2.16, 6.5, 18.76], [-1.62, 9.09, 29.12], [0.81, 9.59, 28.18], [-0.65, 8.1, 26.66], [-0.16, 10.58, 25.83], [-1.62, 9.09, 24.27], [0.81, 9.59, 23.5], [-0.62, 8.07, 21.79], [-0.16, 10.58, 21.18], [0.35, 7.09, 18.98], [0.71, 9.59, 18.75], [-3.56, 11.08, 29.12], [-1.13, 11.57, 28.18], [-2.59, 10.08, 26.66], [-2.1, 12.56, 25.83], [-3.56, 11.07, 24.27], [-1.14, 11.58, 23.5], [-2.57, 10.11, 21.78], [-2.1, 12.64, 21.19], [-1.61, 8.96, 19.38], [-1.11, 11.65, 18.97]], "relaxed_positions_A": [[-2.47, 10.38, 6.72], [-3.36, 14.35, 6.72], [-3.36, 12.29, 6.93], [-2.46, 8.32, 6.94], [-0.5, 9.93, 7.25], [-5.32, 5.97, 7.25], [-1.44, 11.79, 7.2], [-4.38, 7.82, 7.2], [-2.41, 12.67, 8.61], [-3.41, 8.71, 8.61], [-3.39, 14.57, 8.77], [-2.43, 10.6, 8.77], [-0.5, 12.2, 9.2], [-1.44, 8.22, 9.2], [-5.33, 6.13, 9.3], [-0.49, 10.1, 9.3], [-6.3, 7.05, 10.57], [-3.4, 11.02, 10.57], [-3.39, 8.91, 10.7], [-2.43, 12.88, 10.7], [-4.37, 6.57, 11.12], [-1.45, 10.54, 11.12], [-1.45, 8.42, 11.28], [-0.49, 12.39, 11.28], [-2.43, 9.37, 12.51], [-3.39, 13.34, 12.51], [-3.39, 11.22, 12.67], [-6.31, 7.25, 12.67], [-0.5, 8.9, 13.07], [-1.44, 12.86, 13.08], [-1.46, 10.76, 13.23], [-4.37, 6.78, 13.24], [-2.43, 11.69, 14.49], [-7.26, 7.72, 14.48], [-3.36, 13.55, 14.6], [-2.44, 9.59, 14.62], [-0.5, 11.22, 15.04], [-5.33, 7.24, 15.09], [-1.46, 13.08, 15.22], [-0.48, 9.13, 15.17], [-2.45, 13.98, 16.54], [-3.39, 10.03, 16.57], [-7.28, 7.87, 16.58], [-2.46, 11.86, 16.61], [-4.39, 5.58, 16.96], [-1.41, 9.57, 16.9], [-5.3, 7.43, 17.24], [-0.45, 11.42, 17.09], [-6.35, 10.38, 6.72], [0.52, 6.4, 6.72], [0.52, 4.35, 6.93], [-6.34, 8.32, 6.94], [-4.38, 9.93, 7.25], [2.44, 5.97, 7.25], [-5.32, 11.79, 7.2], [3.38, 7.82, 7.2], [1.47, 4.73, 8.61], [-7.29, 8.71, 8.61], [0.49, 6.63, 8.77], [-6.31, 10.6, 8.77], [-4.38, 12.2, 9.2], [-5.32, 8.22, 9.2], [2.43, 6.13, 9.3], [-4.37, 10.1, 9.3], [1.46, 7.05, 10.57], [0.48, 3.08, 10.57], [-7.27, 8.91, 10.7], [1.45, 4.94, 10.7], [-4.37, 14.51, 11.12], [-5.33, 10.54, 11.12], [-5.33, 8.42, 11.28], [-4.37, 12.39, 11.28], [-6.31, 9.37, 12.51], [0.49, 5.4, 12.51], [0.49, 3.28, 12.67], [1.45, 7.25, 12.67], [-4.37, 8.89, 13.07], [-5.33, 12.86, 13.07], [-5.33, 10.75, 13.23], [-4.36, 14.72, 13.22], [1.44, 3.74, 14.48], [0.49, 7.72, 14.46], [0.5, 5.6, 14.59], [-6.32, 9.59, 14.6], [-4.38, 11.21, 15.06], [2.44, 7.24, 15.0], [2.4, 5.13, 15.15], [-4.34, 9.12, 15.16], [1.42, 6.05, 16.46], [0.51, 2.06, 16.54], [0.5, 7.93, 16.53], [1.41, 3.94, 16.58], [-4.44, 13.47, 16.83], [-5.31, 9.47, 16.86], [2.42, 7.4, 17.04], [-4.46, 11.4, 17.15], [1.41, 10.38, 6.72], [-3.36, 6.4, 6.72], [-3.36, 4.35, 6.93], [1.42, 8.32, 6.94], [-0.5, 1.99, 7.25], [-1.44, 5.97, 7.25], [-1.44, 3.85, 7.2], [-0.5, 7.82, 7.2], [-2.41, 4.73, 8.61], [0.47, 8.71, 8.61], [-3.39, 6.63, 8.77], [-2.43, 2.66, 8.77], [-0.5, 4.25, 9.2], [2.44, 8.22, 9.2], [-1.45, 6.13, 9.3], [-0.49, 2.16, 9.3], [-2.42, 7.05, 10.57], [0.48, 11.02, 10.57], [0.49, 8.91, 10.7], [-2.43, 4.94, 10.7], [-0.49, 6.57, 11.12], [-1.45, 2.6, 11.12], [2.43, 8.42, 11.28], [-0.49, 4.45, 11.28], [1.45, 9.37, 12.51], [-3.39, 5.4, 12.51], [0.49, 11.22, 12.67], [-2.43, 7.25, 12.67], [-0.49, 0.95, 13.07], [-1.45, 4.92, 13.07], [-1.45, 2.81, 13.23], [-0.49, 6.78, 13.22], [-2.43, 3.75, 14.47], [-3.39, 7.72, 14.47], [-3.39, 5.63, 14.62], [1.44, 9.59, 14.6], [-0.5, 3.25, 15.05], [-1.43, 7.24, 15.04], [-1.47, 5.15, 15.15], [-0.47, 1.15, 15.18], [-2.46, 6.06, 16.52], [0.53, 10.02, 16.5], [-3.36, 7.9, 16.54], [-2.4, 3.94, 16.53], [-0.54, 5.65, 16.83], [-1.39, 1.61, 16.89], [-1.4, 7.53, 17.1], [-0.51, 3.46, 17.15], [-6.46, 8.11, 29.18], [-4.04, 8.61, 28.25], [-5.49, 7.12, 26.72], [-5.01, 9.6, 25.9], [-6.47, 8.11, 24.33], [-4.03, 8.6, 23.55], [-5.5, 7.17, 21.84], [-4.98, 9.61, 21.24], [-4.44, 6.2, 19.58], [-4.06, 8.59, 18.92], [-0.64, 2.16, 29.18], [-5.98, 10.59, 28.25], [0.33, 1.16, 26.72], [0.81, 3.64, 25.9], [-0.65, 2.15, 24.33], [-5.97, 10.58, 23.57], [0.32, 1.16, 21.83], [0.84, 3.63, 21.27], [-6.43, 8.37, 19.22], [-5.75, 10.8, 18.96], [2.27, 5.14, 29.18], [-3.07, 13.57, 28.25], [-4.52, 12.08, 26.72], [-4.04, 14.56, 25.9], [2.26, 5.13, 24.33], [-3.08, 13.58, 23.55], [-4.51, 12.09, 21.79], [-4.0, 14.58, 21.17], [-3.38, 11.18, 19.22], [-2.75, 13.89, 18.75], [-2.58, 4.14, 29.18], [-0.16, 4.64, 28.25], [-1.61, 3.15, 26.72], [-1.13, 5.63, 25.9], [-2.59, 4.14, 24.33], [-0.16, 4.64, 23.55], [-1.61, 3.15, 21.83], [-1.13, 5.62, 21.17], [-0.61, 2.23, 19.3], [-0.06, 4.56, 18.97], [0.33, 7.12, 29.18], [2.75, 7.61, 28.25], [1.3, 6.13, 26.72], [1.78, 8.61, 25.9], [0.32, 7.12, 24.33], [2.74, 7.61, 23.52], [1.31, 6.14, 21.75], [1.76, 8.65, 21.19], [2.44, 5.27, 19.17], [2.86, 7.79, 18.96], [-4.52, 6.13, 29.18], [-2.1, 6.62, 28.25], [-3.55, 5.13, 26.72], [-3.07, 7.61, 25.9], [-4.53, 6.12, 24.33], [-2.09, 6.61, 23.54], [-3.53, 5.1, 21.86], [-3.03, 7.61, 21.21], [-2.53, 4.07, 19.2], [-2.15, 6.52, 18.8], [-1.61, 9.11, 29.18], [0.81, 9.6, 28.25], [-0.64, 8.11, 26.72], [-0.16, 10.59, 25.9], [-1.62, 9.1, 24.33], [0.81, 9.6, 23.54], [-0.62, 8.08, 21.84], [-0.16, 10.58, 21.21], [0.35, 7.11, 19.02], [0.69, 9.59, 18.76], [-3.55, 11.09, 29.18], [-1.13, 11.59, 28.25], [-2.58, 10.1, 26.72], [-2.1, 12.58, 25.9], [-3.56, 11.09, 24.33], [-1.13, 11.59, 23.54], [-2.57, 10.12, 21.83], [-2.1, 12.66, 21.23], [-1.63, 8.99, 19.41], [-1.08, 11.68, 19.0]], "largest_force_eV_per_A": 0.017}, "run_times": ["structure search with the learned potential PET-MAD and D3 (224 atoms): 237 s on 16 vCPUs (Intel Xeon).", "r²SCAN+rVV10 relaxation of a slab in our DFT code, 3 runs (80 to 224 atoms): 55 to 840 s each on 16 vCPUs (Intel Xeon).", "r²SCAN+rVV10 single point of a slab in our DFT code, 3 runs (80 to 224 atoms): 114 to 722 s each on 16 vCPUs (Intel Xeon)."]}